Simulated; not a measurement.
{"formula": "Sr3WN4", "space_group": "C2/c", "property": "spin–orbit splittings at the band edges", "method": {"name": "r²SCAN with spin–orbit coupling", "program": "dft", "known_error": "In our tests on 11 semiconductors with no atom heavier than tellurium, r²SCAN's split-off energies were typically 5% under the measured ones (in Carrier and Wei, arXiv:cond-mat/0403409), while its gaps are usually too narrow, and its spin splittings have had only one test against measurement (Sakano et al., arXiv:1205.3005)."}, "notes": ["The bands, and so the gap, were made self-consistent with spin–orbit coupling, with no atom moved.", "The crystal has an inversion, which with time reversal keeps every level twofold, so no band's spins are split.", "Coordinates of k are in the reciprocal axes of the conventional cell.", "The remaining notes are on the crystal's structure and ground state.", "The gap in r²SCAN is typically 20 to 30% too narrow, by our tests."], "values": {"r²SCAN_gap_without_the_coupling_eV": 2.4, "r²SCAN_gap_with_the_coupling_eV": 2.4, "valence_top_at": "near k = (0, 0.17, 0)", "conduction_bottom_at": "Γ", "valence_spin_splitting_meV": 0, "valence_spin_splitting_coefficient_α_eV_Å": 0, "conduction_spin_splitting_meV": 0, "conduction_spin_splitting_coefficient_α_eV_Å": 0}, "structure": {"cell": {"a": 17.885, "b": 10.337, "c": 9.929, "beta": 98.07}, "sites": [["Sr", "4e", 0, 0.0151, 0.25], ["Sr", "8f", 0.0222, 0.3388, 0.5887], ["Sr", "8f", 0.1534, 0.2342, 0.0999], ["Sr", "8f", 0.1774, 0.1287, 0.4536], ["Sr", "8f", 0.1858, 0.4653, 0.7996], ["W", "4e", 0, 0.3359, 0.25], ["W", "8f", 0.1756, 0.1478, 0.7883], ["N", "8f", 0.0508, 0.2237, 0.378], ["N", "8f", 0.0655, 0.4346, 0.1576], ["N", "8f", 0.0977, 0.2538, 0.836], ["N", "8f", 0.139, 0.0017, 0.692], ["N", "8f", 0.2348, 0.2464, 0.6842], ["N", "8f", 0.2394, 0.0943, 0.9436]], "relaxed_in": "r²SCAN", "starting_structure": "a guess, made by putting other elements into another crystal's structure, and relaxing or resizing it with learned potentials"}, "ground_state": {"method": "r²SCAN", "program": "dft", "energy_above_hull_meV_per_atom": 0, "magnetic_order": "none"}, "notes_on_the_results": {"notes": ["Without the coupling, neither edge is a threefold level that lies clear of the other bands, so no split-off energy is given."]}, "run_times": {"this_property": ["r²SCAN+SOC single point with band energies (48 atoms, 18 k-points, with a search for the band edges over many further k-points): 1.9 min on 16 vCPUs (Intel Xeon)."]}}